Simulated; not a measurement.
{"fragment": "Al(C2H5)3", "formula": "AlC6H15", "covered_by": "C2H5*, 5 in the cell, or 5.3 a nm²", "face": "NiAl(110)", "about": "Part of a network of reactions for the thermal atomic layer deposition of NiAl on itself. The slab was cut from the crystal at rev-vdW-DF2's lattice (a = 2.881 Å), and is 6.2 Å thick, with its lowest 50% of atoms held and Al and Ni outermost. In rev-vdW-DF2 it had the lowest surface energy of 8 endings of 5 low-index faces that aren't polar, each in its smallest cell, at chemical potentials midway between those of the film's equilibria with its two neighbouring solids. In rev-vdW-DF2's tests of this slab with Cl, CO and an adatom, a finer k-mesh than the energies' moved an energy of adsorption by up to 0.02 eV (1.2%), a wider cell (where the site was the same) by 0.01 eV (1.1%), and more held layers by 0.04 eV (2.9%), where the percentages are of those energies' mean size.", "method": "Plane-wave PAW DFT in our DFT code. rev-vdW-DF2 made the structures and vibrations, from starts that learned potentials proposed, and r²SCAN+rVV10, optB88-vdW and RPBE are single points on those structures. optB88-vdW is close kin to rev-vdW-DF2, so their agreement shows little. RPBE has no dispersion, so it binds large fragments too weakly, to the slab and to each other. A star marks what is adsorbed. Energies are electronic, with no zero-point energy unless they say so. PET-MAD ran with D3 dispersion. The slab is Al32Ni32, with its lowest 32 atoms held, in a cell of 0.94 nm² by 27.5 Å, with a dipole correction. Its k-mesh is 2×2 shifted for structures and 3×3 for energies, which are extrapolated from a Gaussian smearing of 0.2 eV. Each energy had a search for lower electronic states. rev-vdW-DF2's also tested for a magnet, and the other methods have spin only where it found one. In a bond or a structure the slab's atoms are marked (s) and the layer's (l), and z is from the slab's highest atom under the layer alone. Atoms count as bonded within 1.22 times the sum of their covalent radii plus 0.1 Å, and hollows of different stacking aren't told apart. Wavenumbers are with the slab held still, so by the reduced mass the stretch of a bond to one of its atoms is too low, by up to about half where that atom is much the lighter. The layer is held still too, so the stretch of a heavy atom's bond to one of its light atoms can be several times too low. The layer's copies are spectators, and whatever the equation names is added to them. Every structure has that same count, which stay whole on the slab but are arranged anew, and its energy is taken against the layer alone, as its own search arranged it, which needn't be the lowest way. What is added can squeeze the spectators into the rest of a small cell, which can cost more than on a wide face at this coverage. Only a metal atom that is added, bare or in a complex, may bond to spectators, and not if one of its ligands is their like. Any other bond to one counts as another species, and so as another step. Whether such a layer would form, or last at a process's temperature, isn't tested here.", "the_layer_alone_in_rev-vdW-DF2": {"copies_by_their_bonds": {"C to 1 Al": 4, "C to 1 Al and 1 Ni": 1}}, "known_errors": ["Against 9 binding energies of H, O and small molecules on Ru, Rh and Ir, derived from measurements, the mean absolute error was 0.33 eV (29% of the mean size) in rev-vdW-DF2, 0.49 (43%) in r²SCAN+rVV10, 0.33 (29%) in optB88-vdW and 0.29 (25%) in RPBE. In rev-vdW-DF2, all of them were too strong. RPBE's error is mostly that of NH₃ and two alkanes, which it binds too weakly or not at all. In rev-vdW-DF2, 7 differences between them of over 0.2 eV (0.61 on average) were 25% off, and 100% had the right sign. So rev-vdW-DF2 missed our pass mark (0.2 eV and 25%, with differences under 50% off and 85% right in sign). Trends between faces are barely tested. No measured case had a halogen, a precursor or a large ligand, or was on Mo or a compound.", "In all 26 whole reactions that were checked against tabulated enthalpies (of metal halides, carbonyls and RuO₄), all four methods put the way from the gaseous precursor to the film too far uphill, by a mean 1.6 to 1.9 eV a molecule (47% to 57% of the mean size). Their spread doesn't show this error, and how it's shared among the steps is unknown.", "That check is of clean faces. Among spectators only two values were checked, water's binding among O on Ru and CO's barrier to burning among O on Rh (with 0.44 of a layer, against the measured 0.5), and the mean absolute error was 0.18 eV (20% of the mean size) in rev-vdW-DF2, 0.33 (37%) in r²SCAN+rVV10, 0.18 (21%) in optB88-vdW and 0.27 (30%) in RPBE. These are too few for a pass.", "A lower arrangement may exist. A fragment that is no step's reactant has seldom had such a start.", "Of 161 random states and tops on covered faces, a search twice as long from another seed found one lower by over 0.1 eV for 29 (18%), by 1.12 eV at most, and only a higher one for 25. It found one for 1 of the 2 that had none.", "In 14 random cases with no spin in the narrower cells, VASP's r²SCAN+rVV10 gave the saddles' heights over their two ends within 0.008 eV of this program's on average (1.0% of their mean size), and 0.04 eV at worst."], "search": "The learned potential PET-MAD relaxed 56 starts, and then 120 changes to the lowest. The starts brought the free molecule down onto the layer or into a hole in it, or took its poses from the clean face, so a lower form may lie behind a barrier. Some were set aside, as it broke up (4 starts); it bonded to a spectator (2 starts). Another learned potential relaxed the lowest again. DFT relaxed 5 of the proposed structures.", "reaction": "Al(C2H5)3(g) → Al(C2H5)3*", "its_energy_eV": {"covered": {"rev-vdW-DF2": -0.65, "r²SCAN+rVV10": -0.69, "optB88-vdW": -0.88, "RPBE": 0.3, "range": "1.18 eV, 187% of their mean size (0.23 eV without RPBE)", "signs": "differ, but only by RPBE's"}, "clean": {"rev-vdW-DF2": -1.2, "r²SCAN+rVV10": -1.37, "optB88-vdW": -1.25, "RPBE": 0.16}}, "rise_from_the_clean_face_eV": {"rev-vdW-DF2": 0.55, "r²SCAN+rVV10": 0.69, "optB88-vdW": 0.37, "RPBE": 0.13, "range": "0.56 eV, 129% of their mean size (0.32 eV without RPBE)", "signs": "agree"}, "entrance": {"about": "A rough estimate of what it costs to get through the layer. PET-MAD pressed the molecule through the layer onto the slab and lifted it off in several ways, and DFT relaxed only the highest point of the lowest one or two, with the height of its centre held and springs that keep its bonds from stretching far, which can raise it. A point whose layer then moved by over 0.8 Å is passed over, so the easiest way in may be lower. It lay 2.2 Å from the slab. That is no saddle, it includes any rearranging of the layer, and the factor has no entropy. The layer moved by up to 0.3 Å in that relaxation, so a point further in may lie higher.", "above_the_free_molecule_eV": {"rev-vdW-DF2": 0.94, "r²SCAN+rVV10": 0.62, "optB88-vdW": 0.95, "RPBE": 3.64, "range": "3.02 eV, 196% of their mean size (0.33 eV without RPBE)", "signs": "agree"}, "°C": [200, 300, 400], "log10_Boltzmann_factor": {"rev-vdW-DF2": [-10.0, -8.3, -7.0], "r²SCAN+rVV10": [-6.6, -5.5, -4.7], "optB88-vdW": [-10.1, -8.3, -7.1], "RPBE": [-38.7, -32.0, -27.2], "range": [32.1, 26.5, 22.5], "range_without_RPBE": [3.5, 2.8, 2.4]}}, "in_rev-vdW-DF2": {"bonded": "it lies clear of the slab", "bonded_on_the_clean_face": "Al to 2 Al and 2 Ni; C to 1 Al", "bonds_to_the_slab_Å": "none, and the nearest contact is 4.59 Å", "own_bonds_Å": {"Al1–C2": 1.98, "C2–C5": 1.54, "Al1–C9": 1.98, "C9–C12": 1.54, "Al1–C16": 1.99, "C16–C19": 1.54}, "bader_charge_e": 0.0, "bader_charges_e": {"Al1": 2.23, "C2": -0.66, "C5": 0.04, "C9": -0.66, "C12": 0.04, "C16": -0.66, "C19": 0.04}, "work_function_eV": {"the_layer_alone": 4.01, "with_it": 4.23}, "wavenumbers_cm-1": "31 36 46 54 64 73 84 95 98 105 109 139 187 215 223 260 299 303 465 532 537 616 627 634 887 889 907 927 936 937 981 990 993 1174 1179 1181 1210 1213 1217 1360 1361 1364 1391 1394 1396 1441 1443 1443 1454 1454 1457 2892 2892 2894 2907 2909 2913 2921 2921 2923 2956 2959 2961 2977 2980 2980", "to_the_nearest_spectators_Å": ["Al1–H(l) 2.15", "H6–H(l) 2.41", "H13–H(l) 2.48"], "structure_Å": "Al1 0.00 0.00 5.60; C2 1.71 0.98 5.76; H3 1.84 1.28 6.82; H4 1.61 1.95 5.23; C5 2.97 0.25 5.28; H6 2.91 0.00 4.21; H7 3.12 -0.70 5.82; H8 3.89 0.84 5.42; C9 -0.04 -1.97 5.40; H10 0.76 -2.28 4.70; H11 0.25 -2.43 6.36; C12 -1.39 -2.54 4.94; H13 -1.69 -2.13 3.96; H14 -1.38 -3.64 4.84; H15 -2.20 -2.29 5.65; C16 -1.72 0.95 5.89; H17 -2.02 0.80 6.95; H18 -2.50 0.45 5.30; C19 -1.71 2.46 5.57; H20 -2.70 2.93 5.74; H21 -0.98 3.00 6.19; H22 -1.44 2.65 4.52; H(l) -0.29 0.81 3.63; H(l) 3.56 -0.46 1.93; H(l) -0.79 -3.37 2.01"}, "notes": ["Al(C2H5)3* is bound differently on the clean face (Al to 2 Al and 2 Ni; C to 1 Al), so the two faces' values are of unlike states."], "doubts": ["Some of these results are doubtful; see the notes after them."], "notes_on_the_results": {"doubts": ["In rev-vdW-DF2 2 of 5 starts of Al(C2H5)3* didn't stay as they were. The lowest of those became Al(C2H5)2* + C2H5*, 1.29 eV above the given state, which may be short-lived."]}, "run_times": ["a search for a fragment's layers with the learned potential PET-MAD (148 atoms): 3,799 s on 16 vCPUs (AMD EPYC).", "anneals by molecular dynamics, and relaxations with a learned potential, and not DFT (99 atoms): 113 s on one shared H100.", "relaxations with a learned potential, and not DFT, 2 runs (99 to 121 atoms): 2 s each on one shared H100.", "rev-vdW-DF2 relaxation of a slab in our DFT code, 10 runs (99 to 121 atoms): 65 to 493 s each on 16 vCPUs (AMD EPYC, Intel Xeon).", "rev-vdW-DF2 single point on a slab in our DFT code, with a search for lower electronic states, 8 runs (99 to 121 atoms): 18 to 341 s each on 16 vCPUs (AMD EPYC, Intel Xeon).", "a search for a fragment's poses with the learned potential PET-MAD (86 atoms): 946 s on 16 vCPUs (AMD EPYC).", "a search for a fragment's poses among spectators with the learned potential PET-MAD (121 atoms): 1,818 s on 16 vCPUs (AMD EPYC).", "r²SCAN+rVV10 single point on a slab in our DFT code, with a search for lower electronic states, 5 runs (99 to 121 atoms): 104 to 268 s each on 16 vCPUs (AMD EPYC, Intel Xeon).", "optB88-vdW single point on a slab in our DFT code, with a search for lower electronic states, 5 runs (99 to 121 atoms): 34 to 53 s each on 16 vCPUs (AMD EPYC, Intel Xeon).", "RPBE single point on a slab in our DFT code, with a search for lower electronic states, 5 runs (99 to 121 atoms): 23 to 43 s each on 16 vCPUs (AMD EPYC).", "rev-vdW-DF2 force constants of an adsorbate by finite differences in our DFT code, 4 runs (121 atoms): 624 to 1,390 s each on 16 vCPUs (AMD EPYC, Intel Xeon).", "rev-vdW-DF2 relaxation with a molecule's height held in our DFT code, with the learned potential PET-MAD choosing the steps, 2 runs (121 atoms): 86 to 139 s each on 16 vCPUs (Intel Xeon)."]}